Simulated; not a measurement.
{"formula": "AgPO3", "space_group": "P2_1/c", "property": "refractive index and optical absorption", "method": {"name": "r²SCAN by independent particles, moved to HSE06's gap, without excitons, local fields, phonons or spin–orbit coupling", "program": "dft", "known_error": "In our tests on 54 crystals with direct gaps over 1.2 eV, it missed the refractive index measured below the gap by 3% on average, while Abbe numbers were about a quarter too high, and absorption near the edge was often only half the measured."}, "notes": ["The onsets share the error of HSE06's gap. In our tests on 80 compounds of Cu or Ag, HSE06 missed the measured gap by 0.35 eV on average, and was usually too narrow.", "The remaining notes are on the crystal's structure and ground state.", "A crystal with this formula and space group has been made, but this one began from another, predicted structure, and needn't have the same arrangement of atoms.", "r²SCAN puts Cu's and Ag's filled d levels too high, so such a compound's gap is typically 0.8 to 1.5 eV too narrow, and can close."], "caution": "The crystal's structure or ground state is in some doubt; see the notes after the results.", "structure": {"cell": {"a": 5.826, "b": 4.278, "c": 11.271, "beta": 109.72}, "sites": [["Ag", "4e", 0.1685, 0.1391, 0.4221], ["P", "4e", 0.3563, 0.6277, 0.6709], ["O", "4e", 0.1174, 0.0072, 0.1679], ["O", "4e", 0.3841, 0.7743, 0.5564], ["O", "4e", 0.4335, 0.6309, 0.2868]], "relaxed_in": "r²SCAN", "starting_structure": "a calculated one from the Materials Project"}, "values": {"refractive_index_at_long_wavelengths": 1.74, "electronic_permittivity": 3.03, "refractive_index_at_589_nm": 1.76, "refractive_index_at_589_nm_by_polarisation": {"along b": 1.74, "at 35° from c": 1.75, "at 15° from a": 1.8}, "birefringence_at_long_wavelengths": 0.055, "birefringence_at_589_nm": 0.059, "abbe_number": 50, "onset_of_direct_absorption_at_1_per_μm_eV": 4.67, "onset_above_band_gap_eV": 0.84, "onset_of_direct_absorption_at_10_per_μm_eV": 6.31, "direct_absorption_at_589_nm_per_μm": 0, "efficiency_of_an_ideal_solar_cell_0.5_μm_thick_by_direct_absorption_percent": 0.0}, "ground_state": {"method": "r²SCAN", "program": "dft", "energy_above_hull_meV_per_atom": 14, "magnetic_order": "none"}, "notes_on_the_results": {"notes": ["Every transition is moved up by 1.31 eV, which makes the least direct gap 4.17 eV, as in HSE06. The band gap in HSE06 is 3.82 eV, and without phonons nothing is absorbed between the two.", "The transition across r²SCAN's least direct gap, at Γ, is forbidden or nearly so: its Kane energy 2|p|²/m is under 0.01 eV. The first transition at that point whose mean Kane energy is 1 eV or more lies 2.31 eV higher.", "Direct absorption that is under 1 per μm, but can still matter in a thick piece, begins at the least direct gap of 4.17 eV.", "Some polarisation reaches 1 per μm at 4.61 eV, and at 4.73 eV all of them do, a spread of 0.12 eV. The first polarisation lies along b and the last at 54° from a, 90° apart.", "Up to 11 eV, the mean ε₂, smoothed by 0.1 eV, has a peak of 3.4 at 9.8 eV.", "The remaining notes are on the crystal's structure and ground state.", "The crystal's relaxation moved far from the starting structure.", "The crystal lies 14 meV per atom above another structure of this formula, a measured one (COD 2229539) in space group P2_1/c too but with its atoms arranged differently."]}, "run_times": {"this_property": ["HSE06 single point with band energies (20 atoms, 40 k-points, bands at 4 k-points): 19 s on 16 vCPUs (AMD EPYC).", "r²SCAN single point with independent-particle optics (20 atoms, 72 k-points, 142 bands, k·p interpolation between the k-points): 37 s on 4 vCPUs (AMD EPYC).", "r²SCAN single point with independent-particle optics (20 atoms, 72 k-points, 1 k-point for the optics, 32 empty bands): 22 s on 4 vCPUs (AMD EPYC).", "Together these used 9.0 vCPU-minutes."]}}